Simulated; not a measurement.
{"formula": "BaCaBi4O8", "space_group": "R3m", "property": "Bader charges", "method": {"name": "r²SCAN, with Bader's analysis of the density", "program": "our DFT code", "known_error": "In our tests on over 100 crystals, our DFT code's and VASP's mean charges of an element differed by 0.01 e in the median, and by about 0.3 e at most, in perchlorates, where our DFT code's match a calculation with all the electrons."}, "notes": ["Sites are numbered by element in the order of the structure's list, and are given only where an element's atoms differ by 0.05 e or more.", "A Bader charge is not an oxidation state: in a salt it's usually smaller, and in an alloy it also counts how the atoms share the space.", "Our own script averages the atoms' charges, and gives any maximum of the density on a bond between two like atoms of a non-metal or metalloid to those atoms.", "The values leave out spin–orbit coupling.", "The remaining notes are on the crystal's structure and ground state.", "The gap in r²SCAN is typically 20 to 30% too narrow, by our tests.", "With spin–orbit coupling a gap in r²SCAN is usually too narrow, so it needn't be nearer the real one than the gap without."], "structure": {"cell": {"a": 7.097, "c": 17.643}, "sites": [["Ba", "3a", 0, 0, 0], ["Ca", "3a", 0, 0, 0.3725], ["Bi", "3a", 0, 0, 0.7525], ["Bi", "9b", 0.1649, 0.8351, 0.2084], ["O", "3a", 0, 0, 0.1453], ["O", "3a", 0, 0, 0.6288], ["O", "9b", 0.1555, 0.8445, 0.4518], ["O", "9b", 0.191, 0.809, 0.9438]], "relaxed_in": "r²SCAN", "starting_structure": "a calculated one from the Alexandria database"}, "values": {"mean_charges_e": {"Ba": 1.59, "Ca": 1.59, "Bi": 1.84, "O": -1.32}, "charges_of_unlike_sites_e": {"Bi1": 1.77, "Bi2": 1.86, "O1": -1.3, "O2": -1.27, "O3": -1.32, "O4": -1.33}, "mean_basin_volumes_Å3": {"Ba": 28.3, "Ca": 12.2, "Bi": 20.3, "O": 16.9}}, "ground_state": {"method": "r²SCAN", "program": "our DFT code", "energy_above_hull_meV_per_atom": 129, "magnetic_order": "none"}, "run_times": {"this_property": ["Our DFT code, r²SCAN single point with Bader charges (14 atoms, 196 k-points): 34 s on 4 vCPUs (AMD EPYC)."]}}